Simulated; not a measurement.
{"formula": "LiAg2Bi3S6", "space_group": "C2/m", "property": "band gap", "method": {"name": "HSE06, without phonons or spin–orbit coupling, but for the values that name the coupling", "program": "dft", "known_error": "In our tests on 56 compounds of Tl, Pb or Bi, HSE06 without spin–orbit coupling missed the measured gap by 0.5 eV on average, and was usually too wide."}, "notes": ["HSE06's band edges were sought on its k-mesh, at points where the ground state's bands lie at or near their edges, and where its own levels pointed to a narrower gap. So a place that symmetry doesn't fix is usually taken from those bands, and is only rough.", "The change that spin–orbit coupling makes to the gap is from HSE06 made self-consistent with it.", "In our tests on 16 gaps under 4 eV, HSE06 with the coupling was 0.2 eV narrower than measured on average, and it can be 1 eV narrower in an ionic crystal.", "Coordinates of k are in the reciprocal axes of the conventional cell."], "structure": {"cell": {"a": 17.256, "b": 4, "c": 7.82, "beta": 101.2}, "sites": [["Li", "2a", 0, 0, 0], ["Ag", "4i", 0.3331, 0, 0.6724], ["Bi", "2c", 0, 0, 0.5], ["Bi", "4i", 0.3339, 0, 0.1696], ["S", "4i", 0.1608, 0, 0.081], ["S", "4i", 0.167, 0, 0.5703], ["S", "4i", 0.4971, 0, 0.2418]], "relaxed_in": "r²SCAN", "starting_structure": "a calculated one from the Alexandria database"}, "values": {"band_gap_eV": 1.2, "gap_type": "indirect", "valence_top_at": "near k = (0.98, 0.23, −0.5)", "conduction_bottom_at": "zone-boundary point k = (1, 0, −0.5)", "least_direct_gap_eV": 1.88, "least_direct_gap_at": "near k = (1, 0.07, −0.5)", "band_gap_with_spin_orbit_eV": 0.75, "least_direct_gap_with_spin_orbit_eV": 1.35}, "ground_state": {"method": "r²SCAN", "program": "dft", "energy_above_hull_meV_per_atom": 8, "band_gap_eV": 0.88, "band_gap_with_spin_orbit_eV": 0.48, "magnetic_order": "none"}, "run_times": {"this_property": ["HSE06 single point with band energies, 2 runs (12 atoms): 12 s (15 k-points, bands at 3 k-points) and 30 s (80 k-points, bands at 9 k-points) on 16 vCPUs (Intel Xeon).", "HSE06 single point (12 atoms, 80 k-points): 27 s on 16 vCPUs (Intel Xeon).", "HSE06+SOC single point with band energies (12 atoms, 15 k-points, bands at 3 k-points): 87 s on 16 vCPUs (Intel Xeon).", "Together these used 42 vCPU-minutes."]}}